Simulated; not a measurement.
{"formula": "Li3Bi", "space_group": "Fm-3m", "property": "refractive index and optical absorption", "method": {"name": "r²SCAN with spin–orbit coupling, by independent particles, with the shift that would give HSE06's gap without the coupling, and without excitons, local fields or phonons", "program": "dft", "known_error": "In our tests it missed 15 measured gaps of compounds of Tl, Pb or Bi by 0.4 eV on average, mostly too low, and eight refractive indices were 4% too high."}, "notes": ["Each transition is smeared by 0.1 eV, which limits how well an onset is placed.", "The remaining notes are on the crystal's structure and ground state.", "A real form can lie above another if it is made at high pressure or temperature. DFT can also misrank two forms, as r²SCAN puts rutile above anatase, and hcp Co above bcc.", "Without spin–orbit coupling, the gap in r²SCAN of a compound of Pb, Bi or Po can be far wider than the real one, as it is in PbTe and Bi₂Te₃.", "With spin–orbit coupling a gap in r²SCAN is usually too narrow, so it needn't be nearer the real one than the gap without."], "caution": "Some of these results are doubtful; see the notes after them.", "structure": {"cell": {"a": 6.701}, "sites": [["Li", "4a", 0, 0, 0], ["Li", "8c", 0.25, 0.25, 0.25], ["Bi", "4b", 0.5, 0.5, 0.5]], "relaxed_in": "r²SCAN", "starting_structure": "a calculated one from the Materials Project"}, "values": {"refractive_index_at_long_wavelengths": 3.37, "electronic_permittivity": 11.3, "refractive_index_at_589_nm": 4.32, "abbe_number": null, "onset_of_direct_absorption_at_1_per_μm_eV": 1.15, "onset_above_band_gap_eV": 0.91, "onset_of_direct_absorption_at_10_per_μm_eV": 2.07, "direct_absorption_at_589_nm_per_μm": 11, "efficiency_of_an_ideal_solar_cell_0.5_μm_thick_by_direct_absorption_percent": 1.3}, "ground_state": {"method": "r²SCAN", "program": "dft", "energy_above_hull_meV_per_atom": 7, "magnetic_order": "none"}, "notes_on_the_results": {"notes": ["No transition is moved, since without the coupling the least direct gap is already 1.56 eV, as in HSE06. The coupling narrows r²SCAN's least direct gap by 0.54 eV, to 1.02 eV. It narrows r²SCAN's band gap by 0.56 eV, and the same change turns the 0.80 eV in HSE06 into 0.24 eV.", "Up to 8 eV, the mean ε₂, smoothed, has a peak of 31 at 3.2 eV.", "Light of 589 nm lies above the direct gap, so the index there is the real part of a complex one, which we haven't tested and which can change fast with the wavelength. The index rises by 0.4115 from 656 to 486 nm, for an Abbe number of 8.1, which doesn't count, since the crystal absorbs at or near those wavelengths.", "Sunlight (AM1.5G) offers 69.0 mA/cm² above the band gap of 0.24 eV, of which a film 500 nm thick on a mirror, with no reflection at its front, absorbs 41.6 by direct transitions. With only the radiative loss of a perfect absorber with that gap, a film's efficiency would be 1.3%. With so indirect a gap a real film also absorbs with a phonon's help, as silicon does, and could be far more efficient.", "Without the coupling, by the same functional and shift, absorption would reach 1 per μm at 1.64 eV, which is 0.84 eV above its band gap of 0.80 eV; at 589 nm the absorption would be 5.4 per μm and the index 4.24; a film's efficiency would be 11.1%.", "The remaining notes are on the crystal's structure and ground state.", "The crystal lies 7 meV per atom above another structure of this formula, one from the Materials Project in space group P6_3/mmc."]}, "run_times": {"this_property": ["r²SCAN single point (4 atoms, 5×5×5 k-mesh): 5 s on 4 vCPUs (AMD EPYC).", "HSE06 single point with band energies (4 atoms, 6×6×6 k-mesh, bands at 1 k-point): 8 s on 16 vCPUs (AMD EPYC).", "r²SCAN+SOC single point with band energies (4 atoms, 6×6×6 k-mesh, with a search for the band edges over many further k-points): 7 s on 4 vCPUs (AMD EPYC).", "r²SCAN+SOC single point with independent-particle optics (4 atoms, 7×7×7 k-mesh, 35×35×35 k-mesh for the optics, 32 empty bands): 2.6 min on 16 vCPUs (AMD EPYC).", "r²SCAN single point with independent-particle optics (4 atoms, 7×7×7 k-mesh, 35×35×35 k-mesh for the optics, 16 empty bands): 18 s on 16 vCPUs (AMD EPYC).", "r²SCAN single point with independent-particle optics (4 atoms, 432 k-points, 16 empty bands): 9 s on 4 vCPUs (AMD EPYC).", "Together these used 50 vCPU-minutes."]}}